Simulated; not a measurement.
{"formula": "MnThSe3", "space_group": "Cmcm", "property": "band gap", "method": {"name": "HSE06, without phonons or spin–orbit coupling, but for the values that name the coupling", "program": "dft", "known_error": "In our tests on eight chalcogenides of divalent manganese, HSE06 missed the measured gap by 0.3 eV on average, and was about 1 eV too narrow in the one oxide."}, "notes": ["Whether the gap is direct is judged in the zone of the magnetic cell, which is twice as large as the crystal's primitive cell and folds its bands.", "That is with the moments along c, and is only an estimate, since a magnet's band edges may be other states in the two methods.", "The remaining notes are on the crystal's structure and ground state.", "A non-collinear magnetic order, of which none was calculated, may be lower.", "r²SCAN can choose the wrong magnetic order, or give one to a crystal that really has none."], "values": {"band_gap_eV": 1.38, "gap_type": "indirect", "least_direct_gap_eV": 1.71, "band_gap_with_spin_orbit_eV": 1.31}, "structure": {"cell": {"a": 4.053, "b": 12.796, "c": 9.351}, "sites": [["Mn", "4a", 0, 0, 0], ["Th", "4c", 0, 0.2506, 0.25], ["Se", "4c", 0, 0.9172, 0.25], ["Se", "8f", 0, 0.3564, 0.559]], "relaxed_in": "r²SCAN", "starting_structure": "a measured one from the Crystallography Open Database"}, "ground_state": {"method": "r²SCAN", "program": "dft", "energy_above_hull_meV_per_atom": 7, "band_gap_eV": 1.0, "band_gap_with_spin_orbit_eV": 0.93, "magnetic_order": "antiferromagnetic"}, "notes_on_the_results": {"notes": ["The gap with spin–orbit coupling is HSE06's, less the 0.07 eV that the coupling takes from the gap in r²SCAN on this structure."]}, "run_times": {"this_property": ["HSE06 single point with band energies (20 atoms, 20 k-points, bands at 1 k-point, spin-polarised): 6.4 min on 32 vCPUs (AMD EPYC).", "PBEsol+U single point (20 atoms, 6 k-points, spin-polarised): 9 s on 4 vCPUs (AMD EPYC).", "HSE06 single point (20 atoms, 20 k-points, spin-polarised): 11 min on 16 vCPUs (AMD EPYC).", "Together these used 6.3 vCPU-hours."]}}